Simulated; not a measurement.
{"formula": "ZrS2", "space_group": "P-3m1", "property": "band gap under pressure", "method": {"name": "r²SCAN+rVV10, from cells of slightly less and more volume with the shape and atoms relaxed, at 0 K", "program": "dft", "known_error": "In our tests of r²SCAN on nine mostly stiff crystals without moments, the gap's dE/d ln V was on average 1.0 eV from the measured one and its dE/dP 7 meV per GPa, though a soft crystal's error per GPa can be many times that."}, "notes": ["Its molecules, chains or layers are only weakly bound to one another, so the modulus, and any slope per GPa, is rough.", "The remaining notes are on the crystal's structure and ground state.", "The gap in r²SCAN+rVV10 is typically 20 to 30% too narrow, by our tests."], "values": {"gap_slope_with_pressure_meV_per_GPa": -140, "gap_slope_with_log_volume_eV": 4.11, "least_direct_gap_slope_with_log_volume_eV": 3.52, "hydrostatic_bulk_modulus_GPa": 29.4}, "measured": ["Measured: bulk modulus 32.7 GPa (powder, synchrotron XRD without pressure medium)."], "structure": {"cell": {"a": 3.674, "c": 5.86}, "sites": [["Zr", "1a", 0, 0, 0], ["S", "2d", "1/3", "2/3", 0.2462]], "relaxed_in": "r²SCAN+rVV10", "starting_structure": "a calculated one from the Materials Project"}, "ground_state": {"method": "r²SCAN+rVV10", "program": "dft", "energy_above_hull_meV_per_atom": 0, "band_gap_eV": 1.16, "magnetic_order": "none"}, "notes_on_the_results": {"notes": ["With 2% less and more volume (steps of 0.02 in ln V), and the shape and atoms relaxed, the pressure changes by +0.66 and −0.52 GPa, which is a bulk modulus of 29.4 GPa. Each 1% of volume changes a by 0.13% and c by 0.74%.", "The r²SCAN+rVV10 gap changes by −84 meV when squeezed and by +80 meV when stretched, so dE/d ln V is 4.11 eV and dE/dP is −140.0 meV per GPa.", "The least direct gap changes by −71 meV when squeezed and by +70 meV when stretched, so its dE/d ln V is 3.52 eV and its dE/dP is −120.0 meV per GPa."]}, "run_times": {"this_property": ["r²SCAN+rVV10 relaxation in a fixed cell, 5 runs (3 atoms, 700 k-points): from 7 s (1 step) to 13 s (4 steps) on 4 vCPUs (AMD EPYC), summing to 50 s.", "r²SCAN+rVV10 single point with band energies, 3 runs (3 atoms): from 4 s (196 k-points, bands at 65 k-points) to 4 s (144 k-points, bands at 41 k-points) on 4 vCPUs (AMD EPYC), summing to 12 s.", "Together these used 4.1 vCPU-minutes."]}}